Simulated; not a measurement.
{"formula": "Ba4SrCl10", "space_group": "I4/m", "property": "Bader charges", "method": {"name": "r²SCAN+rVV10, with Bader's analysis of the density", "program": "our DFT code", "known_error": "In our tests on over 100 crystals, our DFT code's and VASP's mean charges of an element differed by 0.01 e in the median, and by about 0.3 e at most, in perchlorates, where our DFT code's match a calculation with all the electrons."}, "notes": ["A Bader charge is not an oxidation state: in a salt it's usually smaller, and in an alloy it also counts how the atoms share the space.", "Our own script averages the atoms' charges, and gives any maximum of the density on a bond between two like atoms of a non-metal or metalloid to those atoms.", "The remaining notes are on the crystal's structure and ground state.", "The gap of a halide in r²SCAN+rVV10 is typically 25 to 35% too narrow, by our tests."], "values": {"mean_charges_e": {"Ba": 1.62, "Sr": 1.67, "Cl": -0.82}, "mean_basin_volumes_Å3": {"Ba": 26.3, "Sr": 19.2, "Cl": 32.8}}, "structure": {"cell": {"a": 11.42, "c": 7.226}, "sites": [["Ba", "8h", 0.2017, 0.3996, 0], ["Sr", "2a", 0, 0, 0], ["Cl", "4d", 0, 0.5, 0.25], ["Cl", "16i", 0.0979, 0.1951, 0.2435]], "relaxed_in": "r²SCAN+rVV10", "starting_structure": "a calculated one from the Alexandria database"}, "ground_state": {"method": "r²SCAN+rVV10", "program": "our DFT code", "energy_above_hull_meV_per_atom": 21, "magnetic_order": "none"}, "notes_on_the_results": {"notes": ["The basins leave out 4% of the cell, where the density is under 0.001 electrons per bohr³."]}, "run_times": {"this_property": ["Our DFT code, r²SCAN+rVV10 single point with Bader charges (15 atoms, 96 k-points): 15 s on 16 vCPUs (Intel Xeon)."]}}